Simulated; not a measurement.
{"series": "BHBr*, on the clean faces of conductors", "what_changes": "the face", "about": "These values are gathered from the members' own records, and the series may have further members that aren't given here. A pair of members is compared in the methods that have both. The methods disagree on it if two put it in opposite orders, each by more than any stated margin, and it's otherwise too close to tell if one is within that margin. Signs are counted likewise. A percentage is null where the mean size is within the margin. Agreement between methods doesn't show that they're right.", "quantities": [{"quantity": "the energy of BH3(g) + HBr(g) → BHBr* + 1.5 H2(g), in eV", "methods_and_checks": ["Plane-wave PAW DFT. rev-vdW-DF2 made the structures and vibrations, from starts that learned potentials proposed, and r²SCAN+rVV10, optB88-vdW and RPBE are single points on those structures. optB88-vdW is close kin to rev-vdW-DF2, so their agreement shows little, and RPBE has no dispersion, so it binds large fragments too weakly. A star marks what is adsorbed. Each fragment is alone in its cell on a clean face, where a film that grows is crowded and rough. Energies are electronic, with no zero-point energy unless they say so. Against 9 binding energies of H, O and small molecules on Ru, Rh and Ir, derived from measurements, the mean absolute error was 0.33 eV (29% of the mean size) in rev-vdW-DF2, 0.49 (43%) in r²SCAN+rVV10, 0.33 (29%) in optB88-vdW and 0.29 (25%) in RPBE. In rev-vdW-DF2, all of them were too strong. RPBE's error is mostly that of NH₃ and two alkanes, which it binds too weakly or not at all. In rev-vdW-DF2, 7 differences between them of over 0.2 eV (0.61 on average) were 25% off, and 100% had the right sign. So rev-vdW-DF2 missed our pass mark (0.2 eV and 25%, with differences under 50% off and 85% right in sign). Trends between faces are barely tested. No measured case had a halogen, a precursor or a large ligand, or was on Mo or a compound."], "members": [{"member": "Mo(110)", "rev-vdW-DF2": -3.1, "r²SCAN+rVV10": -3.3, "optB88-vdW": -2.98, "RPBE": -2.42}, {"member": "Mo(321)", "note": "In DFT 1 of its 5 starts didn't stay whole, and the lowest of those became BH* + Br*, so this minimum may be a high and short-lived one, whose energy is no guide to how strongly the face binds it.", "rev-vdW-DF2": -2.97, "r²SCAN+rVV10": -3.14, "optB88-vdW": -2.83, "RPBE": -2.12}, {"member": "W(110)", "rev-vdW-DF2": -3.24, "r²SCAN+rVV10": -3.55, "optB88-vdW": -3.08, "RPBE": -2.59}], "agreement": {"margin": 0.05, "all methods but RPBE": {"on_each_member's_sign": {"agree": 3, "disagree": 0}, "on_each_pair's_order": {"agree": 3, "disagree": 0}}, "all methods": {"on_each_member's_sign": {"agree": 3, "disagree": 0}, "on_each_pair's_order": {"agree": 3, "disagree": 0}}, "r²SCAN+rVV10 against rev-vdW-DF2": {"on_each_member's_sign": {"agree": 3, "disagree": 0}, "on_each_pair's_order": {"agree": 3, "disagree": 0}, "mean_difference": -0.227, "mean_absolute_difference_as_percent_of_the_mean_size": 7.3, "mean_absolute_difference_in_changes_between_members_as_percent_of_their_mean_size": 51.9}, "optB88-vdW against rev-vdW-DF2": {"on_each_member's_sign": {"agree": 3, "disagree": 0}, "on_each_pair's_order": {"agree": 3, "disagree": 0}, "mean_difference": 0.14, "mean_absolute_difference_as_percent_of_the_mean_size": 4.5, "mean_absolute_difference_in_changes_between_members_as_percent_of_their_mean_size": 14.8}, "RPBE against rev-vdW-DF2": {"on_each_member's_sign": {"agree": 3, "disagree": 0}, "on_each_pair's_order": {"agree": 3, "disagree": 0}, "mean_difference": 0.727, "mean_absolute_difference_as_percent_of_the_mean_size": 23.4, "mean_absolute_difference_in_changes_between_members_as_percent_of_their_mean_size": 74.1}}}]}